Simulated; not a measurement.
{"title": "H₂O breaking the last Si–O back bond of (*O)SiF₃, on α-cristobalite SiO₂(101) with 4.9 NH₂ per nm² (after 2 HF)", "sort": "cleavage of the last back bond", "process": "chemical etching, by neutral molecules or atoms in a vacuum, with no ions, light or solvent", "equation": "(*O)SiF₃ + H₂O(g) → *OH + SiF₃(OH)(g)", "notation": "A star marks an atom that is bound to the rest of the solid, a dot a dangling bond, and (g) one molecule or atom in the gas.", "surface": "α-cristobalite SiO₂(101) with 4.9 NH₂ per nm². On the reacting Si atom, F took the place of NH₂. The surface had already been through (*O)₃SiF + HF(g) → (*O)₂SiF₂ + *OH. Then came (*O)₂SiF₂ + HF(g) → (*O)SiF₃ + *OH. Each earlier step gave the lowest such product that a search found, whatever its barrier.", "molecules": ["H₂O, water"], "series": [{"series": "A molecule breaks one of a surface atom's bonds (the proton's relay: none; the surface: α-cristobalite SiO₂(101) with 4.9 NH₂ per nm²; the site: 1; the bond: to *O (a back bond); the atom's end groups: F₃; the atom's bonds to the solid: 1; the earlier steps: 2 × HF)", "what_changes": "the etchant", "here": "H₂O"}, {"series": "A molecule breaks one of a surface atom's bonds (the etchant: H₂O; the proton's relay: none; the atom's end groups: F₃; the atom's bonds to the solid: 1; the earlier steps: 2 × HF; the kind of bond: one to the solid)", "what_changes": "the surface and its site", "here": "α-cristobalite SiO₂(101) with 4.9 NH₂ per nm²; site 1; (*O)SiF₃; bond to *O (a back bond)"}, {"series": "A molecule breaks one of a surface atom's bonds (the etchant: H₂O; the proton's relay: none; the surface: α-cristobalite SiO₂(101) with 4.9 NH₂ per nm²; the site: 1; the atom's end groups at first: F; the kind of bond: one to the solid; the earlier steps' gas: HF)", "what_changes": "the number of earlier steps on that atom", "here": "2, (*O)SiF₃, bond to *O (a back bond)"}], "method": {"slab": "The slab was cut from the bulk crystal, with two sheets of tetrahedra. Its lowest layers are held at the bulk's places, and their cut bonds are capped with H. Its top was annealed with the learned potential PET-MAD-S 1.6, and r²SCAN+rVV10 then chose among several forms. For this record DFT relaxed all but the 40 held atoms of the slab's 122 (Si₃₂N₇H₂₄O₅₆F₃), in a periodic cell of 12.86 by 12.86 Å at 99° (1.63 nm²) that is 25 Å high. The cell's sides and the held atoms' places were set beforehand, with our DFT code, another plane-wave PAW code.", "dft": "Plane-wave PAW DFT in VASP 6.6.1, with a cutoff of 500 eV, the Γ point alone, Gaussian smearing of 0.01 eV and a dipole correction. Each gas is one molecule in a box, at the same cutoff. The PAW datasets are VASP's F_GW_new, H_GW, N_GW_new, O_GW_new and Si, whose projectors are applied in real space on slabs. Structures were converged on r²SCAN+rVV10's own forces, to 0.03 eV/Å unless a doubt says otherwise, by our optimiser, in which a learned potential only chooses the next point. Each energy is then a single point from a fresh start, with its total moment held at a whole number. Where a closed shell on a slab had orbitals that polarise easily, or a narrow gap, a start with opposed moments was tried too, and a triplet if that won, if the gap was narrow or, in r²SCAN+rVV10, if one atom had filled and empty levels close together. A molecule with a small gap was tried at other total moments. Other methods began from r²SCAN+rVV10's moments, and on a slab kept an open shell's total. The lowest state is given, and that search can miss a lower one. The values in HSE06-D3(BJ), rev-vdW-DF2 and RPBE are such single points on r²SCAN+rVV10's structures, and not those methods' own minima or saddles. RPBE has no dispersion term, so can put a state that dispersion binds, as it does a large adsorbed molecule, far too high. Short launches in RPBE start each run, seed its spins, and print the charges of r²SCAN+rVV10's orbitals, which they then hold still. Their energies and forces, of which VASP can warn, aren't used. HSE06's exact exchange is on VASP's coarser grid (PRECFOCK = Fast), which by an estimate puts about 1% of such cases off by 0.02 to 0.05 eV, or over 10% of a small value.", "search": "Paths were searched with the potential PET-MAD (PET-MAD-S 1.6, learned from r²SCAN without spin), with D3(BJ) added. From 1 choice of reacting atoms it relaxed 179 poses with the bonds half made, tried to climb from 26 of them to saddles, and drove the bonds from 16 other starts, and found 37 paths, repeats included. 6 of the lowest paths were then tried in DFT. The record gives one that runs downhill from the gas if there is one, and otherwise the lowest, preferring those without side reactions. Each saddle has a negative curvature in DFT, and was followed down on both sides. A lower path, or another reaction altogether, may exist. Any barrier between the gas and the path's start wasn't searched for in DFT. Beside those counts, a second search from 40 new starts, with another learned potential, offered DFT two further paths. The lowest product was also sought by a second search, from new starts.", "clusters": "A value “on a cluster” is the slab's in HSE06-D3(BJ), plus the named method's less HSE06-D3(BJ)'s on H5F3O2Si2, which is cut from each structure around the reacting atoms, with H on its 3 cut bonds. A gas is its own cluster. Those runs are PySCF's, all-electron and scalar-relativistic (X2C), with density fitting and no counterpoise correction. The functionals are in x2c-TZVPPall with added diffuse functions, and the VV10 and rVV10 terms are evaluated on densities that were converged without them. CCSD(T) is on restricted Hartree–Fock orbitals in x2c-TZVPPall, with a frozen core, and without the empty natural orbitals that MP2 and HSE06 hardly fill. MP2 adds those orbitals and the step to x2c-QZVPPall with diffuse functions, without extrapolating. Whatever the cluster leaves out, such as most of a molecule's binding by dispersion, stays the hybrid's. As a test of the cut, the change from r²SCAN+rVV10 to HSE06-D3(BJ) in the barrier differs by 0.02 eV between cluster and slab, or 1% of that value. In six steps of deposition, ωB97M-V's values on a cluster lay a mean 0.07 eV (6%) from its values on the whole slab in our DFT code, mostly binding more, and 0.19 eV (25%) for one adsorption.", "zero_point_terms": "They are harmonic, from the vibrations of 9 atoms at and around the reacting bonds, with all the others held. DFT's are from central differences of 0.03 Å, which soften the turning of an X–H, so that a free H₂'s or HF's reads up to about 200i cm⁻¹. "}, "known_errors": ["Where 17 saddles from the same search were set against experiments, mostly for small molecules on silicon and metals, r²SCAN+rVV10's energy from the gas was off by 0.38 eV on average (70% of their mean size), and too low in 16. Against seven measured activation energies of eliminations from silanes, halodisilanes and germanes in the gas, r²SCAN+rVV10 with zero-point terms was off by 0.18 eV on average (8%), and missed our mark on the changes between like reactions (0.28 eV off, or about 100% of their mean size). On those molecules ωB97M-V (7%) and CCSD(T) (5%) met our marks. The highest step of one atom's removal didn't predict the measured activation energies of eight whole etches of Si and SiO₂, and missed our mark. Three of those, all by halogens or their atoms, had a stage for which no path to a stable product was found, and the other five were off by 0.8 eV on average (about 80%). These checks, and any counts of repeated searches, are from calculations in our DFT code, another code. The quickest 26 of 28 steps that were searched afresh in both codes had the same sort of outcome, though in one a search found only a part of the path. Their r²SCAN+rVV10 barriers and other energies differed by a mean 0.018 eV (under 2%), and by at most 0.05 eV but for two reaction energies (0.13 and 0.28 eV), whose searches probably found different products. The other 2 weren't compared.", "In a random 44 steps with a whole barrier, a harder search from another seed moved that by a mean 0.04 eV (3%), and lowered no highest saddle by over 0.05 eV, but in two it found only a barrier 0.3 or 0.5 eV (5 or 48%) higher. Of eight with a partial or stray path, it lowered one by 1.05 eV (75% of those barriers' mean). Of 11 with no barrier, it gave a saddle in one. ", "Energies are electronic ones, extrapolated to no smearing, with no zero-point, thermal or entropy terms and no spin–orbit coupling. They hold for this slab and coverage, and the slab's size wasn't varied for this case.", "A surface that earlier steps prepared may not be in its lowest form. "], "doubts": ["Some of these results are doubtful; see the notes after them."], "reacting_bonds": {"mechanism_searched": "The reacting Si atom gains OH, and the O atom from which it parts gains H.", "site_and_mechanism": "directly", "bonds_to_form": ["Si81–O123", "O85–H124"], "bonds_to_break": ["O123–H124", "Si81–O85"]}, "outcome": "One saddle was found on the path.", "values": [{"quantity": "barrier", "definition": "The energy of the saddle less that of the adsorbed complex. The path itself starts 0.16 eV above the latter, and no barrier between those two was calculated.", "eV": {"r²SCAN+rVV10": 1.25, "CCSD(T) on a cluster": 1.41, "HSE06-D3(BJ)": 1.28, "rev-vdW-DF2": 1.18, "RPBE": 1.14, "ωB97M-V on a cluster": 1.37}, "agreement": "The slab's 3 methods with dispersion span 0.10 eV, or 8% of r²SCAN+rVV10's value.", "zero_point_term_to_add_eV": {"r²SCAN+rVV10": -0.14}}, {"quantity": "saddle's energy from the gas", "definition": "The energy of the saddle less that of the reactants apart. It's negative where the saddle lies below the gas's level.", "eV": {"r²SCAN+rVV10": 0.62, "CCSD(T) on a cluster": 0.95, "HSE06-D3(BJ)": 0.78, "rev-vdW-DF2": 0.64, "RPBE": 1.2, "ωB97M-V on a cluster": 0.82}, "agreement": "The slab's 3 methods with dispersion agree on the sign, and span 0.16 eV, or 26% of r²SCAN+rVV10's value. RPBE, without dispersion, has the same sign as r²SCAN+rVV10.", "zero_point_term_to_add_eV": {"r²SCAN+rVV10": 0.0}}, {"quantity": "reverse barrier", "definition": "The energy of the saddle less that of the path's end.", "eV": {"r²SCAN+rVV10": 0.96, "CCSD(T) on a cluster": 1.18, "HSE06-D3(BJ)": 1.04, "rev-vdW-DF2": 0.96, "RPBE": 1.39, "ωB97M-V on a cluster": 1.09}, "agreement": "The slab's 3 methods with dispersion span 0.08 eV, or 8% of r²SCAN+rVV10's value.", "zero_point_term_to_add_eV": {"r²SCAN+rVV10": -0.08}}, {"quantity": "largest rise", "definition": "Each method's own largest rise from one state to a later one, between the reactants and the products, among the states that it calculated. In r²SCAN+rVV10 it's from the adsorbed complex to the saddle.", "eV": {"r²SCAN+rVV10": 1.25, "CCSD(T) on a cluster": 1.41, "HSE06-D3(BJ)": 1.28, "rev-vdW-DF2": 1.18, "RPBE": 1.2, "ωB97M-V on a cluster": 1.37}, "agreement": "The slab's 3 methods with dispersion span 0.10 eV, or 8% of r²SCAN+rVV10's value.", "zero_point_term_to_add_eV": {"r²SCAN+rVV10": -0.14}}, {"quantity": "adsorption energy", "definition": "The energy of the adsorbed complex less that of the reactants apart. It's negative where the gas binds, before it reacts. Only places near the reacting sites were searched.", "eV": {"r²SCAN+rVV10": -0.63, "CCSD(T) on a cluster": -0.45, "HSE06-D3(BJ)": -0.5, "rev-vdW-DF2": -0.54, "RPBE": 0.07, "ωB97M-V on a cluster": -0.55}, "agreement": "The slab's 3 methods with dispersion agree on the sign, and span 0.13 eV, or 21% of r²SCAN+rVV10's value. RPBE, without dispersion, has the opposite sign to r²SCAN+rVV10.", "zero_point_term_to_add_eV": {"r²SCAN+rVV10": 0.14}}, {"quantity": "reaction energy", "definition": "The energy of the products apart less that of the reactants apart. It's negative where the step releases energy. The surface after was relaxed from this path's end, and may not be in its lowest form.", "eV": {"r²SCAN+rVV10": 0.5, "CCSD(T) on a cluster": 0.59, "HSE06-D3(BJ)": 0.56, "rev-vdW-DF2": 0.45, "RPBE": 0.1, "ωB97M-V on a cluster": 0.56}, "agreement": "The slab's 3 methods with dispersion agree on the sign, and span 0.11 eV, or 22% of r²SCAN+rVV10's value. RPBE, without dispersion, has the same sign as r²SCAN+rVV10.", "zero_point_term_to_add_eV": {"r²SCAN+rVV10": 0.04}}, {"quantity": "reaction energy to the lowest product found", "definition": "The same equation's energy, to the lowest product of a separate search over sites and conformers, which a learned potential proposed and DFT relaxed. No path to that product was calculated. This case's series take this value. Its route or site: directly. In it O85 is bonded to H124 and Si61; H124 is bonded to O85.", "eV": {"r²SCAN+rVV10": 0.29, "HSE06-D3(BJ)": 0.33, "rev-vdW-DF2": 0.24, "RPBE": -0.09}, "agreement": "The slab's 3 methods with dispersion agree on the sign, and span 0.09 eV, or 31% of r²SCAN+rVV10's value. RPBE, without dispersion, has the opposite sign to r²SCAN+rVV10."}, {"quantity": "reaction energy before anything leaves", "definition": "The energy of the path's end less that of the reactants apart.", "eV": {"r²SCAN+rVV10": -0.34, "CCSD(T) on a cluster": -0.22, "HSE06-D3(BJ)": -0.27, "rev-vdW-DF2": -0.32, "RPBE": -0.19, "ωB97M-V on a cluster": -0.27}, "agreement": "The slab's 3 methods with dispersion agree on the sign, and span 0.07 eV, or 21% of r²SCAN+rVV10's value. RPBE, without dispersion, has the same sign as r²SCAN+rVV10.", "zero_point_term_to_add_eV": {"r²SCAN+rVV10": 0.08}}, {"quantity": "desorption energy of what leaves", "definition": "The energy of the products apart less that of the path's end. It includes the surface's relaxation afterwards, and no barrier to it was searched for. In r²SCAN+rVV10 its surface after the step lies 0.22 eV above the lowest product found, so a better way to the gas may need up to that much less.", "eV": {"r²SCAN+rVV10": 0.84, "CCSD(T) on a cluster": 0.81, "HSE06-D3(BJ)": 0.82, "rev-vdW-DF2": 0.77, "RPBE": 0.29, "ωB97M-V on a cluster": 0.83}, "agreement": "The slab's 3 methods with dispersion agree on the sign, and span 0.07 eV, or 8% of r²SCAN+rVV10's value. RPBE, without dispersion, has the same sign as r²SCAN+rVV10.", "zero_point_term_to_add_eV": {"r²SCAN+rVV10": -0.04}}], "rate_constants": {"about": "log₁₀ of rates in s⁻¹ over one saddle at one site, by harmonic transition-state theory. Each takes its method's energies, and r²SCAN+rVV10's quantum vibrations of the atoms that the zero-point terms cover, with those under 50 cm⁻¹ raised to that. The spread is that of the methods with dispersion. It isn't the whole error, since tunnelling, other paths, anharmonic motion and the other atoms' entropy are left out. None is given where a barrier is too low for the theory, or from a molecule that the method binds by under 3kT. They haven't been checked against measurements, and aren't rates of growth or etching.", "tables": [{"of": "From the gas over the saddle. It's for a free site and an ideal gas at 1 Torr, and holds while adsorbed molecules mostly desorb again. None is given where they would mostly fill the site.", "rates": [{"celsius": 25, "log10_per_second": {"r²SCAN+rVV10": -8.6, "CCSD(T) on a cluster": -14.2, "HSE06-D3(BJ)": -11.2, "rev-vdW-DF2": -8.9, "RPBE": -18.4, "ωB97M-V on a cluster": -11.9}, "spread_in_decades": 5.6}, {"celsius": 250, "log10_per_second": {"r²SCAN+rVV10": -4.4, "CCSD(T) on a cluster": -7.6, "HSE06-D3(BJ)": -5.9, "rev-vdW-DF2": -4.6, "RPBE": -10.0, "ωB97M-V on a cluster": -6.3}, "spread_in_decades": 3.2}, {"celsius": 600, "log10_per_second": {"r²SCAN+rVV10": -2.1, "CCSD(T) on a cluster": -4.0, "HSE06-D3(BJ)": -3.0, "rev-vdW-DF2": -2.2, "RPBE": -5.5, "ωB97M-V on a cluster": -3.3}, "spread_in_decades": 1.9}]}, {"of": "From the adsorbed complex over the saddle. The molecule can desorb instead, so this doesn't rank gases by how readily they react.", "rates": [{"celsius": 25, "log10_per_second": {"r²SCAN+rVV10": -6.1, "CCSD(T) on a cluster": -8.7, "HSE06-D3(BJ)": -6.5, "rev-vdW-DF2": -4.9, "RPBE": null, "ωB97M-V on a cluster": -8.1}, "spread_in_decades": 3.8}, {"celsius": 250, "log10_per_second": {"r²SCAN+rVV10": 2.1, "CCSD(T) on a cluster": 0.6, "HSE06-D3(BJ)": 1.8, "rev-vdW-DF2": 2.8, "RPBE": null, "ωB97M-V on a cluster": 0.9}, "spread_in_decades": 2.2}, {"celsius": 600, "log10_per_second": {"r²SCAN+rVV10": 6.4, "CCSD(T) on a cluster": 5.5, "HSE06-D3(BJ)": 6.3, "rev-vdW-DF2": 6.9, "RPBE": null, "ωB97M-V on a cluster": 5.8}, "spread_in_decades": 1.4}]}, {"of": "Backwards from the path's end over the saddle. The molecule can desorb instead, so this doesn't rank gases by how readily they react.", "rates": [{"celsius": 25, "log10_per_second": {"r²SCAN+rVV10": -3.2, "CCSD(T) on a cluster": -6.9, "HSE06-D3(BJ)": -4.6, "rev-vdW-DF2": -3.2, "RPBE": -10.5, "ωB97M-V on a cluster": -5.3}, "spread_in_decades": 3.7}, {"celsius": 250, "log10_per_second": {"r²SCAN+rVV10": 3.1, "CCSD(T) on a cluster": 1.0, "HSE06-D3(BJ)": 2.3, "rev-vdW-DF2": 3.1, "RPBE": -1.0, "ωB97M-V on a cluster": 1.9}, "spread_in_decades": 2.1}, {"celsius": 600, "log10_per_second": {"r²SCAN+rVV10": 6.5, "CCSD(T) on a cluster": 5.2, "HSE06-D3(BJ)": 6.0, "rev-vdW-DF2": 6.5, "RPBE": 4.0, "ωB97M-V on a cluster": 5.7}, "spread_in_decades": 1.3}]}]}, "states": {"about": "All of these are r²SCAN+rVV10's, unless a key names another method. An atom's number is its place in the cell, and a bonded neighbour is any atom within about 1.3 times the sum of the covalent radii, which at a saddle can be a mere contact. Energies count from the surface before the step, with any arriving gas far away. An imaginary wavenumber is from DFT's curvature along a direction that the optimiser's model gave, so its size is roughly a lower limit. Stiff vibrations are the harmonic ones above 1300 cm⁻¹, of the atoms around the reacting bonds alone. A slab's gap and edges are those of the whole thin slab at its k-points, surface states and underside included, so they aren't the material's own. Where a molecule has no bound empty level, its LUMO is a state of its box. The dipole is the whole cell's, and is positive where its positive end is on top. Bader's charges are from VASP's smooth valence density, in basins that critic2 found, and in tests lay up to 0.23 e from those of our DFT code (about 6% of Si's, and 10% of H's). ", "in_order": [{"state": "the surface before the step", "is": "a minimum", "lengths_Å": {"Si81–O85": 1.58}, "bonded_neighbours_Å": {"Si81": "F121 1.57, F118 1.57, F119 1.58, O85 1.58", "O85": "Si81 1.58, Si61 1.64"}, "bader_charges_e": {"Si81": 3.28, "O85": -1.61}, "gap_eV": {"r²SCAN+rVV10": 5.47, "HSE06-D3(BJ)": 6.13}, "band_edges_from_the_vacuum_eV": {"r²SCAN+rVV10": {"highest_filled": -6.18, "lowest_empty": -0.7}, "HSE06-D3(BJ)": {"highest_filled": -6.96, "lowest_empty": -0.83}}, "dipole_e_Å": 1.01, "angles_deg": {"Si81–O85–Si61": 138}}, {"state": "the arriving gas", "is": "a molecule of H₂O", "lengths_Å": {"O123–H124": 0.96}, "stiff_vibrations_per_cm": [1629, 3778, 3882], "bonded_neighbours_Å": {"O123": "H124 0.96, H125 0.96", "H124": "O123 0.96"}, "bader_charges_e": {"O123": -1.25, "H124": 0.62}, "homo_lumo_gap_eV": {"r²SCAN+rVV10": 7.19, "HSE06-D3(BJ)": 7.95}}, {"state": "the adsorbed complex", "is": "a minimum off the path, the lowest that was found with the gas whole, which may lie at another site", "energy_eV": -0.63, "lengths_Å": {"O123–H124": 0.98, "O123–Si81": 1.97, "H125–O57": 1.63}, "stiff_vibrations_per_cm": [1676, 3108, 3623], "bonded_neighbours_Å": {"O57": "H120 0.97, Si53 1.64", "Si81": "F119 1.59, F121 1.60, F118 1.64, O85 1.65, O123 1.97", "O123": "H124 0.98, H125 1.00, Si81 1.97", "H124": "O123 0.98", "H125": "O123 1.00"}, "bader_charges_e": {"O57": -1.46, "Si81": 3.28, "O123": -1.38, "H124": 0.68, "H125": 0.7, "sum over the atoms from the gas": 0.0}, "gap_eV": {"r²SCAN+rVV10": 5.5, "HSE06-D3(BJ)": 6.24}, "dipole_e_Å": 0.59}, {"state": "the path's start", "is": "a minimum", "energy_eV": -0.47, "lengths_Å": {"Si81–O123": 2.02, "O85–H124": 2.43, "O123–H124": 0.99, "Si81–O85": 1.62}}, {"state": "the saddle", "is": "a saddle", "energy_eV": 0.62, "lengths_Å": {"Si81–O123": 1.71, "O85–H124": 1.25, "O123–H124": 1.19, "Si81–O85": 1.91}, "angles_deg": {"H124–O123–Si81": 83, "O85–Si81–O123": 75, "O123–H124–O85": 128, "Si81–O85–H124": 73}, "imaginary_wavenumber_per_cm": 1074, "stiff_vibrations_per_cm": [1940, 2940], "bonded_neighbours_Å": {"Si81": "F118 1.60, F121 1.60, F119 1.62, O123 1.71, O85 1.91", "O85": "H124 1.25, Si61 1.64, Si81 1.91", "O123": "H125 1.01, H124 1.19, Si81 1.71", "H124": "O123 1.19, O85 1.25"}, "bader_charges_e": {"Si81": 3.28, "O85": -1.53, "O123": -1.46, "H124": 0.65}, "gap_eV": {"r²SCAN+rVV10": 5.35, "HSE06-D3(BJ)": 6.03}, "dipole_e_Å": 0.79}, {"state": "the path's end", "is": "a minimum", "energy_eV": -0.34, "lengths_Å": {"Si81–O123": 1.59, "O85–H124": 0.97, "O123–H124": 2.13, "Si81–O85": 3.29}, "stiff_vibrations_per_cm": [2821, 3671], "bonded_neighbours_Å": {"Si81": "F118 1.57, F119 1.58, F121 1.58, O123 1.59", "O85": "H124 0.97, Si61 1.63", "O123": "H125 1.01, Si81 1.59", "H124": "O85 0.97"}, "bader_charges_e": {"Si81": 3.27, "O85": -1.45, "O123": -1.51, "H124": 0.65}, "gap_eV": {"r²SCAN+rVV10": 5.39, "HSE06-D3(BJ)": 6.06}, "dipole_e_Å": 0.91}, {"state": "the surface after the step", "is": "a minimum", "lengths_Å": {"O85–H124": 0.97}, "stiff_vibrations_per_cm": [3737], "bonded_neighbours_Å": {"O85": "H124 0.97, Si61 1.63", "H124": "O85 0.97"}, "bader_charges_e": {"O85": -1.46, "H124": 0.66}, "gap_eV": {"r²SCAN+rVV10": 5.47, "HSE06-D3(BJ)": 6.07}, "band_edges_from_the_vacuum_eV": {"r²SCAN+rVV10": {"highest_filled": -6.01, "lowest_empty": -0.55}, "HSE06-D3(BJ)": {"highest_filled": -6.8, "lowest_empty": -0.73}}, "dipole_e_Å": 1.25}, {"state": "the leaving gas", "is": "a molecule of SiHOF₃", "lengths_Å": {"Si81–O123": 1.6}, "stiff_vibrations_per_cm": [3871], "bonded_neighbours_Å": {"Si81": "F118 1.56, F121 1.57, F119 1.57, O123 1.60", "O123": "H125 0.96, Si81 1.60"}, "bader_charges_e": {"Si81": 3.28, "O123": -1.44}, "homo_lumo_gap_eV": {"r²SCAN+rVV10": 8.53, "HSE06-D3(BJ)": 9.32}}]}, "structures": {"about": "Positions in Å of the reacting groups and the atoms that hold them, with the vacuum along +z. The minima and saddles are r²SCAN+rVV10's. The slab is periodic in its plane, so two bonded atoms may be printed a cell apart.", "the path's start": "Si61 7.51 14.01 11.81; Si81 6.28 13.25 14.48; O85 6.63 13.18 12.90; F118 6.00 14.85 14.62; F119 7.47 13.24 15.57; F121 4.84 12.80 14.98; O123 6.63 11.27 14.49; H124 6.93 10.88 13.63; H125 7.28 10.96 15.14", "the saddle": "Si61 7.59 13.91 11.79; Si81 6.70 12.79 14.80; O85 6.87 12.94 12.90; F118 6.98 14.35 14.96; F119 6.78 12.43 16.38; F121 5.17 12.38 14.61; O123 7.95 11.71 14.37; H124 7.64 12.01 13.26; H125 8.07 10.74 14.64", "the path's end": "Si61 7.53 13.90 11.80; Si81 6.34 11.62 15.82; O85 6.69 12.95 12.83; F118 6.28 13.16 16.12; F119 6.19 10.86 17.19; F121 5.05 11.25 14.99; O123 7.70 11.28 15.07; H124 7.23 12.25 13.23; H125 8.00 10.33 14.91"}, "notes_on_the_results": {"doubts": ["Its top sheet keeps the crystal's tilts. In r²SCAN+rVV10 another pattern of tilts is lower, by 9 meV for each NH₂."]}, "run_times": ["search for the lowest product with the learned potential PET-MAD and D3(BJ), 3 runs (120 to 125 atoms): 242 to 725 s each on 16 vCPUs (AMD EPYC).", "relaxations with the learned potential PET-MAD and D3(BJ) (122 atoms): 343 s on 8 vCPUs (AMD EPYC).", "search for the step's paths with the learned potential PET-MAD and D3(BJ) (125 atoms): 2,890 s on 16 vCPUs (Intel Xeon).", "starts for a second search with the learned potential PET-MAD and D3(BJ) (125 atoms): 380 s on 8 vCPUs (Intel Xeon).", "searches for saddles and their ends with a learned potential, and not DFT (125 atoms): 155 s on one shared H100.", "single points on a second search's paths with the learned potential PET-MAD and D3(BJ) (125 atoms): 252 s on 4 vCPUs (Intel Xeon).", "first guesses at the step's saddles with the learned potential PET-MAD and D3(BJ) (125 atoms): 303 s on 16 vCPUs (Intel Xeon).", "relaxations with a learned potential, and not DFT (119 atoms): 12 s on one shared H100.", "checks of the proposed structures with the learned potential PET-MAD and D3(BJ) (125 atoms): 41 s on 8 vCPUs (Intel Xeon).", "single points of a molecule or a capped cluster in HSE06-D3(BJ), ωB97M-V, r²SCAN+rVV10, in a triple-zeta basis, in PySCF, 7 runs (3 to 12 atoms): 12 to 92 s each on 8 vCPUs (AMD EPYC, Intel Xeon).", "CCSD(T) of a molecule or a capped cluster in a triple-zeta basis, with MP2 in a quadruple-zeta one, in PySCF, 4 runs (3 to 9 atoms): 6 to 88 s each on 8 vCPUs (AMD EPYC, Intel Xeon).", "CCSD(T) of a molecule or a capped cluster in a triple-zeta basis, with MP2 in a quadruple-zeta one, in PySCF, 3 runs (12 atoms): 149 to 173 s each on 16 vCPUs (Intel Xeon)."]}